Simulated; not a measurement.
{"formula": "Na2Ni2PtO6", "space_group": "C2/m", "property": "relaxed structure and formation energy", "method": {"name": "r²SCAN+U (U = 2.4 eV on Ni)", "program": "dft", "known_error": "On oxides and halides with a U in our tests, it missed measured formation enthalpies by 0.03 eV per atom and volumes by 1% on average. Its competing phases and elements may have used any of our builds. Put on one zero, their energies agreed within 0.13 meV per atom in nine of ten, but about one magnetic run in fifty ended in another state."}, "notes": ["A learned potential took the relaxation's first steps, and DFT finished it. No distortion of lower symmetry was looked for, except any that an order of spins or orbitals brings, so the crystal may be unstable against one.", "The values with spin–orbit coupling rest on a further run, with no atom moved and the spins started along c. All the others leave it out.", "The hull is built from a list of measured and predicted phases of these elements, in the same method. Most of those were relaxed by a learned potential and then loosely by DFT, which in a few left the potential's cell as it was.", "The energies of the metals with a U, and of O₂, F₂ and Cl₂, each have a shift that is fitted to measured formation enthalpies.", "A label such as O1 counts that element's sites, in the structure's order.", "The formation energy is relative to bcc Na, Ni's fitted energy, fcc Pt and O₂'s fitted energy.", "Our list of phases has no other structure of this formula, so none was compared.", "In our tests on oxides, the gap in r²SCAN with a U missed measured ones by 0.5 eV on average, and was about as often too wide as too narrow.", "r²SCAN+U can choose the wrong magnetic order, or give one to a crystal that really has none."], "caution": "Some of these results are doubtful; see the notes after them.", "values": {"formation_energy_eV_per_atom": -1.231, "energy_above_hull_meV_per_atom": 8, "band_gap_eV": 0.58, "gap_is_direct": false, "least_direct_gap_eV": 0.67, "density_g_per_cm3": 6.1, "volume_Å3_per_atom": 11.24, "magnetic_order": "antiferromagnetic", "kind_of_order_is_decided_in_this_method": true, "net_moment_μB_per_formula_unit": 0.0, "formation_energy_with_spin_orbit_eV_per_atom": -1.238, "band_gap_with_spin_orbit_eV": 0.54, "dimensions_of_bonding": 3, "is_polar": false, "nearest_neighbours_Å": {"Ni–O": 1.89, "Pt–O": 2.01, "Na–O": 2.3}, "neighbours": {"Na": "6 O (2 at 2.30, 2 at 2.37 and 2 at 2.44 Å) [NaO₆ octahedron, angles 73 to 110°]", "Ni": "6 O (2 at 1.89, 2 at 1.94 and 2 at 2.13 Å) [NiO₆ octahedron, uneven bonds, angles 83 to 101°]", "Pt": "6 O (2 at 2.01 and 4 at 2.02 Å) [PtO₆ octahedron, angles 80 to 100°]", "O1": "2 Ni at 1.94 Å, 1 Pt at 2.01 Å and 2 Na at 2.44 Å", "O2": "2 Ni at 1.89 and 2.13 Å, 1 Pt at 2.02 Å and 2 Na at 2.30 and 2.37 Å"}, "shortest_distances_of_other_pairs_Å": {"Ni–Ni": 2.89, "Ni–Pt": 2.92, "Na–Na": 2.97, "Na–Ni": 3.17, "Na–Pt": 3.21}, "lowest_mixture_of_other_formulas": [{"formula": "Na2NiPt2O6", "space_group": "C2/m", "share_of_atoms": 0.4, "formation_energy_eV_per_atom": -1.241, "structure_is_from": "Alexandria"}, {"formula": "NaNi2O4", "space_group": "P2_1/m", "share_of_atoms": 0.382, "formation_energy_eV_per_atom": -1.155, "structure_is_from": "our own calculations"}, {"formula": "Na3Ni2PtO6", "space_group": "C2/m", "share_of_atoms": 0.218, "formation_energy_eV_per_atom": -1.382, "structure_is_from": "Alexandria"}], "energy_above_that_mixture_meV_per_atom": 8}, "structure": {"cell": {"a": 5.284, "b": 8.735, "c": 5.674, "beta": 109.19}, "sites": [["Na", "4g", 0, 0.1724, 0], ["Ni", "4h", 0, 0.3348, 0.5], ["Pt", "2c", 0, 0, 0.5], ["O", "4i", 0.2724, 0, 0.3219], ["O", "8j", 0.2156, 0.177, 0.6933]], "relaxed_in": "r²SCAN+U (U = 2.4 eV on Ni)", "before_relaxation": {"source": "a calculated one from the Alexandria database", "space_group": "C2/m", "cell": {"a": 5.312, "b": 9.017, "c": 5.718, "beta": 108.87}, "sites": [["Na", "4g", 0, 0.1717, 0], ["Ni", "4h", 0, 0.335, 0.5], ["Pt", "2c", 0, 0, 0.5], ["O", "4i", 0.259, 0, 0.3099], ["O", "8j", 0.2253, 0.1672, 0.6924]]}}, "notes_on_the_results": {"notes": ["Through its 6 O, Na shares edges with 3 Na, 4 Ni and 2 Pt, and corners with 4 Ni and 2 Pt. Through its 6 O, Ni shares edges with 4 Na, 3 Ni and 3 Pt, and corners with 4 Na. Through its 6 O, Pt shares edges with 4 Na and 6 Ni, and corners with 4 Na.", "The relaxed crystal is itself among the listed phases, one from Alexandria.", "In rougher runs, whose k-points may differ, another magnetic order lies only 0.1 meV per Ni below the one that is given, and has a gap in r²SCAN+U that is about 0.4 eV narrower.", "Occupations of the d shells' natural orbitals, out of 1 for each spin, with U = 2.4 eV on Ni: Ni, majority 1.00 × 3, 0.99, 0.62 and minority 1.00 × 3, 0.34, 0.23.", "The electrons with a U may settle in several states, and this is the lowest that a search found in this cell.", "The band gap is indirect, from a point near k = (0.28, 1, −0.09) to a point near k = (0.11, 1, 0.38). The least direct gap lies at the zone-boundary point k = (0, 1, 0.5). Here k is in the reciprocal axes of the conventional cell."]}, "run_times": {"relaxation_and_ground_state": ["The learned potential PET-OMat, first guess at the structure, which DFT may not use (11 atoms): 9 s on 4 vCPUs (AMD EPYC).", "r²SCAN+U single point, 12 runs (11 atoms): from 7 s (180 k-points, light settings) to 23 s (84 k-points, spin-polarised) on 4 vCPUs, summing to 2.8 min.", "r²SCAN+U single point, 11 runs (spin-polarised): from 5 s (22 atoms, 80 k-points, light settings) to 31 s (11 atoms, 336 k-points) on 16 vCPUs, summing to 2.1 min.", "r²SCAN+U search for the lowest filling of the orbitals, 3 runs (11 atoms, 3×3×3 k-mesh, spin-polarised, light settings): 14 to 36 s each on 4 vCPUs, summing to 75 s.", "r²SCAN+U relaxation, 2 runs (11 atoms, 294 k-points, spin-polarised, 10 steps): 19 to 75 s each on 16 vCPUs.", "r²SCAN+U single point with band energies, 3 runs (11 atoms, 336 k-points, spin-polarised): from 25 s (bands at 11 k-points) to 35 s (bands at 38 k-points) on 16 vCPUs (Intel Xeon), summing to 95 s.", "r²SCAN+U single point with band energies (11 atoms, 100 k-points, bands at 16 k-points, spin-polarised): 48 s on 4 vCPUs (Intel Xeon).", "r²SCAN+U+SOC single point with band energies (11 atoms, 100 k-points, bands at 16 k-points): 24 s on 16 vCPUs (Intel Xeon).", "Together these used 1.8 vCPU-hours."]}}